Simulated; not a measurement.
{"formula": "Sc2MgPd2Zn2", "space_group": "C2/m", "property": "optical response and colour of a metal", "method": {"name": "r²SCAN", "program": "dft", "known_error": "In our tests on 21 metals, its reflectance near 633 nm missed the measured one by 4 percentage points in the median, but by 19 to 28 in copper, TiN and AuAl₂, and in an earlier test by 38 in VN."}, "notes": ["The spectrum is that of independent particles, without local fields or spin–orbit coupling. The free electrons' damping isn't calculated, but taken as 0.1 eV. The transitions between bands are smeared by 0.1 eV, and their lifetimes, which would smooth peaks and dips, are left out.", "A reflectance is a flat surface's at normal incidence, and the colour is that of its mirror reflection in daylight. They and ε are means over polarisations. The film is free-standing and has that mean ε, and the sunlight is AM1.5G. The sphere is far smaller than the wavelength, and a value for a range is a mean over photon energy.", "The lowest plasmon is taken as the first energy at which ε₁ rises through zero with an ε₂ under 2, or under 5 if that zero is sharp. The strongest peak of energy loss can lie far higher. Over 8 eV ε₁ often grazes zero, so the plasmon can be many eV wide, and another zero could have counted. Its energy hasn't been tested against measurement."], "values": {"unscreened_plasma_energy_of_free_electrons_eV": 4.26, "least_unscreened_plasma_energy_over_polarisations_eV": 3.58, "polarisation_of_plasmon_and_onset": "in the direction in which the crystal conducts best", "lowest_plasmon_eV": 12.14, "interband_onset_eV": null, "reflectance_percent": {"450 nm": 46, "550 nm": 55, "633 nm": 60, "650 nm": 61}, "permittivity_at_633_nm": {"ε1": -6.1, "ε2": 14}, "interband_ε2": {"0.5 eV": 82, "0.75 eV": 48, "1 eV": 37, "1.25 eV": 28, "1.5 eV": 19, "2 eV": 14, "3 eV": 8.6, "5 eV": 7.4}, "plasmonic_quality_−ε1/ε2_at_633_nm": 0.44, "colour_CIELAB": {"L*": 79, "a*": 0, "b*": 9, "C*": 9}, "sunlight_absorbed_by_an_opaque_piece_percent": 38, "daylight_through_a_10_nm_film_percent": 33, "width_of_hyperbolic_range_eV": 0.0, "absorption_of_a_small_sphere_in_water_um2_per_um3": {"400 to 700 nm": 24, "700 to 1350 nm": 5.1}, "mean_interband_ε2_from_800_to_2500_nm": 39}, "structure": {"cell": {"a": 9.1, "b": 4.292, "c": 6.604, "beta": 108.95}, "sites": [["Sc", "4i", 0.3613, 0, 0.2416], ["Mg", "2a", 0, 0, 0], ["Pd", "4i", 0.3487, 0, 0.7991], ["Zn", "4i", 0.1219, 0, 0.442]], "relaxed_in": "r²SCAN", "starting_structure": "a calculated one from the Alexandria database"}, "ground_state": {"method": "r²SCAN", "program": "dft", "energy_above_hull_meV_per_atom": 39, "magnetic_order": "none"}, "notes_on_the_results": {"notes": ["The free electrons' plasma energy is 4.26 eV (4.8 along b, 4.3 at 47° from c and 3.6 at 28° from a). The plasmon is given for light polarised in the direction in which the crystal conducts best. That polarisation's ε₁ first rises through zero at 3.04 eV, but with an ε₂ of 7.5 that is too damped to count as a plasmon. The lowest zero that is sharp, or has little loss, is the plasmon at 12.14 eV.", "For light polarised in the direction in which the crystal conducts best, the ε₂ of the transitions between bands is already over 1 at 0.3 eV, the lowest energy that is looked at, so no onset is given. A clear window, in which it stays under 1 just above the plasmon, is looked for only where the plasmon lies under 5 eV.", "At 633 nm, depending on the polarisation, the reflectance runs from 57 to 63%, a contrast of 6 points.", "The absorption of a small sphere of it in water has no strong, clear peak between 0.5 and 5 eV, but rises to 69 μm² per μm³ by 5 eV. The sphere's plasmon needs ε₁ near −3.5 and a small ε₂.", "From 2.51 eV to 4.12 eV, ε₁ is negative for one polarisation and positive for another. But to count as hyperbolic it has to be larger in size than ε₂ in both, and no such range is 0.05 eV wide. Within that stretch it comes nearest at 3.12 eV, where ε is −3.3 + 8.6i nearly perpendicular to the bc plane and 2.6 + 9.8i at 3° from c."]}, "run_times": {"this_property": ["r²SCAN single point with independent-particle optics (7 atoms, 480 k-points, 240-point k-mesh for the optics, 104 bands, k·p interpolation between the k-points): 93 s on 4 vCPUs (AMD EPYC)."]}}